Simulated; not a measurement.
{"formula": "Fr2P2S6", "space_group": "Immm", "property": "electric field gradients and quadrupole couplings", "method": {"name": "r²SCAN+rVV10", "program": "dft", "known_error": "In our tests on 74 crystals, 83 quadrupole couplings of various elements lay typically 10% from the measured ones, and within 25% four times in five, though small ones can be far off."}, "notes": ["The gradients are for atoms at rest. Vzz is the tensor's principal value of largest size. A coupling is the size of eQVzz/h, for the isotope's tabulated quadrupole moment Q (Stone, IAEA, INDC(NDS)-0833, 2021). A site's number counts its element's sites in the structure's order.", "We haven't compared a gradient at Fr with measurement, so the known error doesn't cover it.", "The values leave out spin–orbit coupling.", "The remaining notes are on the crystal's structure and ground state.", "Nearly all the compounds of Fr from which the hull is built are copies of like elements' compounds, so a missing competing phase is likelier than usual.", "The gap in r²SCAN+rVV10 is typically 20 to 30% too narrow, by our tests."], "structure": {"cell": {"a": 7.252, "b": 8.924, "c": 9.582}, "sites": [["Fr", "4g", 0, 0.2648, 0], ["P", "4i", 0, 0, 0.3447], ["S", "4h", 0, 0.1747, 0.5], ["S", "8m", 0.2339, 0, 0.2393]], "relaxed_in": "r²SCAN+rVV10", "starting_structure": "a guess, made by putting other elements into another crystal's structure, with its cell estimated from like compounds, by learned potentials and a fit to DFT's volumes"}, "values": {"sites": {"Fr": {"Vzz_1e21_V_per_m2": 10.1, "asymmetry": 0.64}, "P": {"Vzz_1e21_V_per_m2": -5.1, "asymmetry": 0.46}, "S1": {"Vzz_1e21_V_per_m2": -20.4, "asymmetry": 0.58, "Vzz_axis": "along a", "isotope": "33S", "quadrupole_coupling_size_MHz": 34.2, "highest_NQR_line_MHz": 18.0}, "S2": {"Vzz_1e21_V_per_m2": 19.0, "asymmetry": 0.17, "Vzz_axis": "towards a neighbouring P", "isotope": "33S", "quadrupole_coupling_size_MHz": 31.8, "highest_NQR_line_MHz": 16.0}}}, "ground_state": {"method": "r²SCAN+rVV10", "program": "dft", "energy_above_hull_meV_per_atom": 0, "magnetic_order": "none"}, "notes_on_the_results": {"notes": ["By Löwdin's projections, S1's p orbital along the axis of Vzz holds 1.85 electrons, and the two across it 1.30 each on average; S2's p orbital along the axis of Vzz holds 1.17 electrons, and the two across it 1.77 each on average. These counts move charge from anions to cations, so they compare only between sites with like neighbours, and to about 0.03 electron. In our tests such counts followed large changes of a gradient, but not always those of about 10%."]}, "run_times": {"this_property": ["r²SCAN+rVV10 single point with electric field gradients (10 atoms, 5×5×5 k-mesh): 20 s on 4 vCPUs (Intel Xeon).", "r²SCAN+rVV10 single point (10 atoms, 5×5×5 k-mesh): 30 s on 4 vCPUs (Intel Xeon).", "Together these used 3.3 vCPU-minutes."]}}